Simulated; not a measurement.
{"formula": "Mn2O3F", "space_group": "C2", "property": "Bader charges", "method": {"name": "r²SCAN+U (U = 1.7 eV on Mn), with Bader's analysis of the density", "program": "our DFT code", "known_error": "In our tests on over 100 crystals, our DFT code's and VASP's mean charges of an element differed by 0.01 e in the median, and by about 0.3 e at most, in perchlorates, where our DFT code's match a calculation with all the electrons."}, "notes": ["Sites are numbered by element in the order of the structure's list, and are given only where an element's atoms differ by 0.05 e or more.", "A Bader charge is not an oxidation state: in a salt it's usually smaller, and in an alloy it also counts how the atoms share the space.", "Our own script averages the atoms' charges, and gives any maximum of the density on a bond between two like atoms of a non-metal or metalloid to those atoms.", "Electrons between the atoms, as in an electride, count as an atom's unless the density has a maximum there.", "The remaining notes are on the crystal's structure and ground state.", "r²SCAN+U can choose the wrong magnetic order, or give one to a crystal that really has none."], "caution": "The crystal's structure or ground state is in some doubt; see the notes after the results.", "values": {"mean_charges_e": {"Mn": 1.99, "O": -1.08, "F": -0.75}, "charges_of_unlike_sites_e": {"Mn1": 2.06, "Mn2": 1.95, "Mn3": 1.91, "Mn4": 2.05}, "mean_basin_volumes_Å3": {"Mn": 7.2, "O": 11.5, "F": 11.1}}, "structure": {"cell": {"a": 8.579, "b": 6.502, "c": 6.908, "beta": 110.7}, "sites": [["Mn", "2a", 0, 0, 0], ["Mn", "2b", 0, 0.9911, 0.5], ["Mn", "4c", 0.1658, 0.4709, 0.1653], ["Mn", "4c", 0.1675, 0.4506, 0.6658], ["O", "2a", 0, 0.2848, 0], ["O", "4c", 0.0634, 0.4551, 0.3715], ["O", "4c", 0.0997, 0.9765, 0.2958], ["O", "4c", 0.1751, 0.1648, 0.6718], ["O", "4c", 0.2316, 0.98, 0.0415], ["F", "2a", 0, 0.7, 0], ["F", "4c", 0.1553, 0.7556, 0.6548]], "relaxed_in": "r²SCAN+U (U = 1.7 eV on Mn)", "starting_structure": "a calculated one from the Materials Project"}, "ground_state": {"method": "r²SCAN+U", "program": "our DFT code", "energy_above_hull_meV_per_atom": 42, "magnetic_order": "ferromagnetic", "kind_of_order_is_decided_in_this_method": false}, "notes_on_the_results": {"notes": ["The remaining notes are on the crystal's structure and ground state.", "Another structure of this formula, one from the Materials Project in space group Amm2, lies 8 meV per atom below the crystal.", "The gap depends on the magnetic order: on the k-points of the final runs in r²SCAN+U, an order with opposed spins at +9.5 meV per Mn has a gap of about 0.5 eV, where the given order has none.", "The crystal comes out as a metal with its U, which suits insulators: a U favours moments, and an order of charges or orbitals that would open a gap can be missed."]}, "run_times": {"this_property": ["Our DFT code, r²SCAN+U single point with Bader charges (18 atoms, 486 k-points, spin-polarised): 3.0 min on 16 vCPUs (Intel Xeon)."]}}